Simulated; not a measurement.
{"formula": "MnRh2Te4", "space_group": "Fd-3m", "property": "electric field gradients and quadrupole couplings", "method": {"name": "r²SCAN+rVV10", "program": "dft", "known_error": "In our tests on 74 crystals, none a known magnet or with a U, 83 quadrupole couplings lay typically 10% from the measured ones, but small ones can be far off, and in four salts with nearly degenerate d orbitals Fe's Mössbauer splittings were mostly 1.6 to 3 times too large."}, "notes": ["The gradients are for atoms at rest. Vzz is the tensor's principal value of largest size.", "Spin–orbit coupling is left out, which can move the gradients at and beside Te. In our tests it moved some heavy elements' by next to nothing, and Bi's in Bi₂Se₃ by over half.", "The gradients are those of the magnetic state, whose order, uneven filling of the orbitals or slight distortion can give a site a gradient or an asymmetry that the structure's symmetry forbids. Where it makes a site's atoms differ, the largest is given.", "The remaining notes are on the crystal's structure and ground state.", "Without a U, the gap in r²SCAN+rVV10 of a compound with moments on an open d shell can be several times too narrow.", "With spin–orbit coupling a gap in r²SCAN+rVV10 is usually too narrow, so it needn't be nearer the real one than the gap without.", "r²SCAN+rVV10 can choose the wrong magnetic order, or give one to a crystal that really has none."], "values": {"sites": {"Mn": {"Vzz_1e21_V_per_m2": 0.0}, "Rh": {"Vzz_1e21_V_per_m2": -3.85, "asymmetry": 0.0, "Vzz_axis": "along ⟨111⟩"}, "Te": {"Vzz_1e21_V_per_m2": -1.85, "asymmetry": 0.0}}}, "structure": {"origin_choice": 2, "cell": {"a": 11.204}, "sites": [["Mn", "8a", 0.125, 0.125, 0.125], ["Rh", "16d", 0.5, 0.5, 0.5], ["Te", "32e", 0.2634, 0.2634, 0.2634]], "relaxed_in": "r²SCAN+rVV10", "starting_structure": "a calculated one from the Alexandria database"}, "ground_state": {"method": "r²SCAN+rVV10", "program": "dft", "energy_above_hull_meV_per_atom": 43, "magnetic_order": "antiferromagnetic"}, "notes_on_the_results": {"notes": ["Among the atoms of Rh, Vzz lies along 4 different directions.", "By Löwdin's projections, Rh's d orbitals hold 8.34 electrons, and dxy + dx²−y² − (dxz + dyz)/2 − dz² is −0.03, with z along the axis of Vzz. These counts move charge from anions to cations, so they compare only between sites with like neighbours, and to about 0.03 electron. A positive imbalance makes Vzz more positive, but uneven p orbitals, which aren't counted, often outweigh it."]}, "run_times": {"this_property": ["r²SCAN+rVV10 single point with electric field gradients (14 atoms, 5×5×5 k-mesh, spin-polarised): 2.1 min on 4 vCPUs (Intel Xeon).", "r²SCAN+rVV10 single point (14 atoms, 5×5×5 k-mesh, spin-polarised): 2.4 min on 4 vCPUs (Intel Xeon).", "Together these used 18 vCPU-minutes."]}}